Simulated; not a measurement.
{"subject": "Diffusion of one Co adatom on Cu(111) under 3% of biaxial tension", "series": ["Adatoms on Cu(111) under 3% of biaxial tension, in which the adatom changes", "Co adatoms on Cu(111), under strain, in which the biaxial strain changes"], "substrate": "The cell has Cu₆₄ and one adatom, in 10.37 × 10.37 Å at 60°, and is 21.7 Å high. It was cut from the fcc crystal (a = 3.561 Å in r²SCAN+rVV10), with close-packed rows along x, and its lowest 32 atoms are held. The clean slab was relaxed in each semilocal method, also from one random shake, which found nothing lower by over 0.02 eV. No other reconstruction was tried, whatever the real face does.", "method": {"r²SCAN+rVV10": "Plane-wave PAW in the DFT code, with a cutoff of 510 eV (the middle of a smooth one), 3 × 3 k-points centred on Γ, Gaussian smearing of 0.15 eV extrapolated to zero, and a dipole correction. Spin is collinear, with a free moment. Each site and saddle is converged to 0.03 eV/Å on DFT's own forces, and each saddle's DFT curvature along its path is negative or nearly zero, unless a doubt says otherwise. Forces had an SCF tolerance of 1e-6 eV an atom, which is looser than the default. Each energy had the default, and the program's search for lower electronic states.", "PBEsol": "Converged in the same way at its own lattice constant (+0.1%), with a cutoff of 420 eV. Its points began at r²SCAN+rVV10's, and it had no search of its own for other sites or paths.", "RPBE": "Converged in the same way at its own lattice constant (+3.2%), with a cutoff of 420 eV. Its points began at r²SCAN+rVV10's, and it had no search of its own for other sites or paths.", "search": "The learned potential PET-OMat-S v1.0.0, corrected to this case's 9 r²SCAN+rVV10 points, proposed the structures. From 6 unlike places it found 2 sites and traced 1 path between sites, and 4 exchanges with one surface atom, of which DFT followed the lowest if it came within about 0.6 eV of the hops. Every energy here is DFT's, but which sites a saddle joins, and the stability of each point in other directions, rest on that corrected potential. An exchange that DFT didn't follow can still end far below the adatom's lowest site.", "left_out": "The energies have no zero-point or thermal part, and no spin–orbit coupling. The cell is neutral, and the surface has no defects but those named."}, "known_errors": ["No measurement on a strained, capped, alloyed or partly covered metal was compared. Against 87 measured barriers on flat faces, mostly of metals, r²SCAN+rVV10's median error is 26% (0.08 eV), more often too high than too low, which misses our mark of 20%. Between cases that share an adatom or a substrate and differ by over 0.1 eV, it has the right order in 169 of 186 pairs, with a mean error of 47% of the mean difference. The measurements have errors too, and those of different laboratories sometimes differ severalfold. On the 67 that all three have, the median errors are 25% in r²SCAN+rVV10, 26% in PBEsol and 19% in RPBE.", "Against 26 measured adsorption energies of metal atoms, nearly all on metals, r²SCAN+rVV10's median error is 26% (0.53 eV; always guessing the measured median gives 15%), and it binds too strongly in 21. That misses our mark of 10%.", "A harder search from other starts, begun on another potential, was made for 24 random cases of this sort. It changed none of 31 barriers by over 0.03 eV, and 2 more had a value in only one of the searches. Rearranged structures are only met by chance, and it met one over 0.1 eV below the usual search's lowest in 1 of those cases. In one its lowest site was 1.6 eV (20%) higher.", "In 15 random cases on flat metals, two more layers with a finer k-mesh and more vacuum changed barriers by a mean of 0.01 eV (2% of their mean size) and at most 0.03 eV, and adsorption energies by a mean of 0.04 eV (1% or less of their mean size) and at most 0.14 eV. In 1 case the larger cell gave no barrier. In one more the two cells' lowest sites were unlike structures, 2.8 eV apart.", "In 11 random cases on flat metals, a wider cell changed barriers by a mean of 0.01 eV (3% of their mean size) and at most 0.07 eV, and adsorption energies by a mean of 0.04 eV (1% of their mean size) and at most 0.11 eV. In one more the two cells' lowest sites were unlike structures, 1.1 eV apart."], "meanings": "An adsorption energy is from the clean slab and the free atom, and is negative where the atom binds. A barrier for hopping is the highest saddle on the lowest route that was found from the adatom's lowest site to a copy of it, less that site's energy. A structure counts as rearranged, and not as a site, if an atom of the slab has left its place, or if the adatom lies over 2 Å below where it would touch the slab from above (by covalent radii).", "energies_eV": {"barrier for hopping, in the easiest direction": {"r²SCAN+rVV10": 0.044, "PBEsol": 0.051, "RPBE": 0.046}, "adsorption energy": {"r²SCAN+rVV10": -3.111, "PBEsol": -3.305, "RPBE": -2.347}}, "agreement_between_methods": ["The barrier for hopping spans 0.007 eV among these 3 methods, or 15% of their mean size.", "The adsorption energy spans 0.958 eV among these 3 methods, or 33% of their mean size.", "They agree on the sign of each energy that more than one of them gives."], "rates_per_second": {"about": "At 25, 100, 250 and 400 °C, for crossing one copy of that saddle from the site that its barrier counts from, by transition-state theory with no tunnelling or recrossing. Every method takes r²SCAN+rVV10's prefactors, which treat the adatom alone, on a held slab, as a quantum harmonic oscillator. The prefactors haven't been checked against measurements, and an error of 0.1 eV in a barrier changes a rate 49-fold at 25 °C and 5.6-fold at 400 °C.", "hopping, in the easiest direction": {"prefactor": "2.2e12, 2.2e12, 2.2e12, 2.2e12 (from vibrations of 3.0, 3.0 and 5.8 THz at the site, and 4.1 and 5.7 THz across the saddle)", "note": "The barrier is under 3 kT from 25 °C in r²SCAN+rVV10, PBEsol and RPBE. The motion is then no longer by separate hops, and the rate is only a scale.", "r²SCAN+rVV10": "4.0e11, 5.7e11, 8.4e11, 1.0e12", "PBEsol": "3.1e11, 4.6e11, 7.2e11, 9.3e11", "RPBE": "3.7e11, 5.3e11, 8.0e11, 1.0e12", "fastest_over_slowest": "1.3, 1.2, 1.2, 1.1"}}, "routes_in_r²SCAN+rVV10": {"barrier for hopping, in the easiest direction": "Routes of this height span the whole plane. On the corrected potential one of them has 2 moves, of 1.5 and 1.5 Å, and advances by (2.6, 0.0) Å."}, "sites_and_saddles_in_r²SCAN+rVV10": {"lowest site": {"place": "an fcc hollow (above no atom of the second layer)", "nearest_neighbours_A": "3 Cu at 2.37", "height_over_the_clean_slab's_outermost_atom_A": 1.78, "most_displaced_atom_of_the_slab": "Cu, by 0.06 Å", "adatom's_Bader_charge_e": 0.18, "adatom's_Hirshfeld_moment_muB": 2.14, "cell's_moment_muB": 2.26, "change_in_the_work_function_eV": -0.38, "atoms_around_the_adatom_A": "Co 0.00 0.00 0.00; Cu 1.35 -0.78 -1.78; Cu 0.00 1.56 -1.78; Cu -1.35 -0.78 -1.78; Cu 0.00 -2.97 -1.75; Cu -2.58 1.49 -1.75; Cu 2.58 1.49 -1.75; Cu 0.00 -1.50 -3.77; Cu 1.30 0.75 -3.77; Cu -1.30 0.75 -3.77"}, "saddle of the hop": {"energy_over_the_lowest_site_eV": 0.044, "place": "a bridge", "nearest_neighbours_A": "2 Cu at 2.31, 1 Cu at 2.67, 1 Cu at 2.76", "height_over_the_clean_slab's_outermost_atom_A": 1.75, "most_displaced_atom_of_the_slab": "Cu, by 0.16 Å", "adatom's_Bader_charge_e": 0.17, "adatom's_Hirshfeld_moment_muB": 2.15, "cell's_moment_muB": 2.22, "change_in_the_work_function_eV": -0.34, "adatom's_rough_share_of_the_motion_along_the_path": 0.98, "atoms_around_the_adatom_A": "Co 0.00 0.00 0.00; Cu 1.44 0.06 -1.81; Cu -1.44 0.06 -1.81; Cu 0.00 -2.09 -1.67; Cu 0.00 2.19 -1.67; Cu 0.00 -0.68 -3.74; Cu -2.61 -2.20 -1.74; Cu 2.61 -2.20 -1.74; Cu -2.61 2.31 -1.74; Cu 2.61 2.32 -1.74"}, "other site 1": {"energy_over_the_lowest_site_eV": 0.007, "place": "an hcp hollow (above an atom of the second layer)", "nearest_neighbours_A": "1 Cu at 2.36, 2 Cu at 2.37", "height_over_the_clean_slab's_outermost_atom_A": 1.78, "most_displaced_atom_of_the_slab": "Cu, by 0.06 Å", "adatom's_Bader_charge_e": 0.18, "adatom's_Hirshfeld_moment_muB": 2.14, "cell's_moment_muB": 2.26, "change_in_the_work_function_eV": -0.37, "atoms_around_the_adatom_A": "Co 0.00 0.00 0.00; Cu -1.35 0.78 -1.78; Cu 1.35 0.78 -1.78; Cu 0.00 -1.56 -1.78; Cu -2.58 -1.49 -1.75; Cu 0.00 2.98 -1.75; Cu 2.58 -1.49 -1.75; Cu 0.00 0.00 -3.77"}}, "clean_surface": {"work_function_eV": {"r²SCAN+rVV10": 4.8, "PBEsol": 4.82, "RPBE": 4.47}, "top_layer's_d_band_centre_from_the_Fermi_level_eV": {"r²SCAN+rVV10": {"Cu": -2.52}}}, "free_atom": {"moment_muB": {"r²SCAN+rVV10": 3.0, "PBEsol": 3.0, "RPBE": 3.0}}, "run_times": ["r²SCAN+rVV10 relaxation of a bulk metal in the DFT code (1 atoms): 8 s on 8 vCPUs (AMD EPYC).", "r²SCAN+rVV10 relaxation of a clean slab (64 atoms): 256 s on 16 vCPUs (AMD EPYC).", "search for sites and paths on the learned potential PET-OMat-S v1.0.0 (65 atoms): 143 s on 8 vCPUs (AMD EPYC).", "r²SCAN+rVV10 single points that steer the search in the DFT code, 3 runs (65 atoms): 475 to 744 s each on 16 vCPUs (AMD EPYC 9755, Intel Xeon, Intel Xeon 6975P-C).", "search for sites and paths on the learned potential PET-OMat-S v1.0.0, corrected to the DFT points so far, 2 runs (65 atoms): 86 to 118 s each on 8 vCPUs (AMD EPYC).", "r²SCAN+rVV10 points that settle a minimum, and its search for lower states, in the DFT code, 2 runs (65 atoms): 627 to 804 s each on 16 vCPUs (AMD EPYC, Intel Xeon).", "r²SCAN+rVV10 points that settle a saddle, and its search for lower states, in the DFT code (65 atoms): 1,300 s on 16 vCPUs (AMD EPYC).", "r²SCAN+rVV10 single point of a clean slab, with the search for lower states, in the DFT code (64 atoms): 462 s on 16 vCPUs (AMD EPYC).", "r²SCAN+rVV10 states of a free atom in the DFT code (1 atoms): 152 s on 8 vCPUs (AMD EPYC).", "r²SCAN+rVV10 single points for the adatom's vibrations in the DFT code, 2 runs (65 atoms): 1,808 to 2,055 s each on 16 vCPUs (AMD EPYC 9755, Intel Xeon Platinum 8488C).", "PBEsol relaxation of a bulk metal in the DFT code (1 atoms): 7 s on 8 vCPUs (AMD EPYC).", "PBEsol relaxation of a clean slab, 2 runs (64 atoms): 19 to 200 s each on 16 vCPUs (AMD EPYC).", "PBEsol single point of a clean slab, with the search for lower states, in the DFT code (64 atoms): 229 s on 16 vCPUs (AMD EPYC).", "PBEsol states of a free atom in the DFT code (1 atoms): 26 s on 8 vCPUs (AMD EPYC).", "PBEsol points that settle a minimum, and its search for lower states, in the DFT code, 2 runs (65 atoms): 293 to 309 s each on 16 vCPUs (AMD EPYC).", "PBEsol points that settle a saddle, and its search for lower states, in the DFT code (65 atoms): 1,861 s on 16 vCPUs (Intel Xeon 6975P-C).", "RPBE relaxation of a bulk metal in the DFT code (1 atoms): 6 s on 8 vCPUs (AMD EPYC).", "RPBE relaxation of a clean slab, 2 runs (64 atoms): 25 to 229 s each on 16 vCPUs (AMD EPYC).", "RPBE single point of a clean slab, with the search for lower states, in the DFT code (64 atoms): 277 s on 16 vCPUs (AMD EPYC).", "RPBE states of a free atom in the DFT code (1 atoms): 30 s on 8 vCPUs (AMD EPYC).", "RPBE points that settle a minimum, and its search for lower states, in the DFT code, 2 runs (65 atoms): 388 to 555 s each on 16 vCPUs (AMD EPYC 9755).", "RPBE points that settle a saddle, and its search for lower states, in the DFT code (65 atoms): 3,277 s on 16 vCPUs (Intel Xeon)."]}